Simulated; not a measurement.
{"formula": "NdPtSi", "space_group": "I4_1md", "property": "electric field gradients and quadrupole couplings", "method": {"name": "r²SCAN", "program": "our DFT code", "known_error": "These runs use's own PAW data, which differ from the ground state's."}, "notes": ["The gradients are for atoms at rest. Vzz is the tensor's principal value of largest size.", "Spin–orbit coupling is left out, which can move the gradients at and beside Pt. In our tests it moved some heavy elements' by next to nothing, and Bi's in Bi₂Se₃ by over half.", "We haven't compared a gradient at Pt with measurement, so the known error doesn't cover it.", "In our tests on five metals of lanthanides with 4f in the core, each relaxed in both codes, our DFT code's and VASP's gradients at atoms other than the lanthanide and Pt differed by up to a quarter, and small ones and their asymmetries by more.", "The remaining notes are on the crystal's structure and ground state.", "Nd is calculated as trivalent, with its 4f electrons held in the core, so their moment and levels are left out. Its PAW file is pslibrary's, regenerated with an added f projector that was set by agreement with VASP.", "The ground state's values with spin–orbit coupling are our DFT code's without it, plus the changes that VASP finds in r²SCAN, since our DFT code can't add it with our PAW files that hold 4f electrons in the core."], "caution": "Some of these results are doubtful; see the notes after them.", "values": {"sites": {"Nd": {"Vzz_1e21_V_per_m2": null}, "Pt": {"Vzz_1e21_V_per_m2": 39.5, "asymmetry": 0.11, "Vzz_axis": "at right angles to c"}, "Si": {"Vzz_1e21_V_per_m2": 1.75, "asymmetry": 0.38}}}, "structure": {"cell": {"a": 4.218, "c": 14.387}, "sites": [["Nd", "4a", 0, 0, 0], ["Pt", "4a", 0, 0, 0.4119], ["Si", "4a", 0, 0, 0.5804]], "relaxed_in": "r²SCAN", "starting_structure": "a calculated one from the Materials Project"}, "ground_state": {"method": "r²SCAN", "program": "our DFT code", "energy_above_hull_meV_per_atom": 0, "magnetic_order_without_4f_moments": "none"}, "notes_on_the_results": {"notes": ["In 10²¹ V/m², Vzz comes out as +2.64 (asymmetry 0.19) at Nd. That isn't given as a value, since the 4f electrons are frozen as a round shell, which leaves out their own gradient.", "Among the atoms of Pt, Vzz lies along 2 different directions.", "By Löwdin's projections in our DFT code, Pt's d orbitals hold 8.99 electrons, and dxy + dx²−y² − (dxz + dyz)/2 − dz² is −0.14, with z along the axis of Vzz. These counts move charge from anions to cations, so they compare only between sites with like neighbours, and to about 0.03 electron. A positive imbalance makes Vzz more positive, but uneven p orbitals, which aren't counted, often outweigh it.", "The gradient at Pt is what is left of large parts that cancel.", "At Si, a coarser mesh of k-points may change the gradient by up to a quarter, or by 0.04 × 10²¹ V/m² where it is small."]}, "run_times": {"this_property": ["Our DFT code, r²SCAN single point with electric field gradients (6 atoms, 3,087 k-points): 97 s on 4 vCPUs (Intel Xeon).", "Our DFT code, r²SCAN single point with electric field gradients on a coarser k-mesh as a check (6 atoms, 1,728 k-points): 15 s on 4 vCPUs (Intel Xeon).", "Our DFT code, r²SCAN single point (6 atoms, 800 k-points): 14 s on 4 vCPUs (AMD EPYC).", "Together these used 8.4 vCPU-minutes."]}}